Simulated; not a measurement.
{"formula": "BaSr2SiO", "space_group": "P4/mmm", "property": "orbital make-up of the electronic states", "method": {"name": "r²SCAN+rVV10, with Löwdin's projections of the states", "program": "our DFT code", "known_error": "In our tests on 61 crystals, our DFT code and VASP agreed within 0.05 eV on a centre and 1 point on a share nine times in ten, but another choice of orbitals often changes a share by 10 to 60% of itself, and typically moves a centre by 0.1 eV, or by 0.3 for an early metal's d and 0.7 for a metal's p."}, "notes": ["Our DFT code projects the states on free atoms' orbitals, made orthogonal by Löwdin's method, and our own script averages over energy, so counts and shares are approximate.", "A shell's centre is the mean energy of the middle 80% of its filled states, over all its element's atoms, and its marks are the means around their 10% and 90% points. Its count includes its share of the bonds, so a formally empty shell has one too.", "What a shell has below the lowest energy that is counted, as in the 2s bands of N, O and F, is left out, so its count can be short.", "Energies are from the Fermi level, and states are counted down to −12 eV, or −17 for Ba 5p. A shell may have gaps between its marks, so its centre is a mean and needn't be a level. Weight in a distant band can pull a mark far out, and the centre too.", "Densities of states are of both spins, and are converged to about 5%, except beside narrow peaks and in dips. Those at the Fermi level are averaged over about 0.1 eV, so beside a steep edge they take in its tail.", "The rest of the states lies in shells that aren't named, such as most elements' outer s, or in no orbital, as between the atoms. Most metals' empty p shells aren't projected on, so their neighbours' counts and shares take in part of that weight.", "The empty d shells of Ba and Sr are projected on for the shares, and not for the counts.", "The d shells of Ba and Sr are wide enough to take in part of the neighbours' states, so their weight at the Fermi level can be too high.", "These states are calculated without spin–orbit coupling, which would split Ba 5p."], "caution": "The crystal's structure or ground state is in some doubt; see the notes after the results.", "values": {"filled_shells": {"Ba 5p": {"electrons_per_atom": 5.9, "centre_eV": -13.82, "lower_mark_eV": -14.0, "upper_mark_eV": -13.2}, "Si 3p": {"electrons_per_atom": 4.3, "centre_eV": -1.28, "lower_mark_eV": -2.0, "upper_mark_eV": -0.7}, "O 2p": {"electrons_per_atom": 5.4, "centre_eV": -4.52, "lower_mark_eV": -5.1, "upper_mark_eV": -3.7}}, "states_at_the_fermi_level_per_eV_per_atom": 0.014, "mean_states_per_eV_per_atom_in_ranges_from_the_fermi_level": {"−1.5 to 0 eV": 0.51, "−0.3 to 0 eV": 0.016, "0 to 0.3 eV": 0.035, "0 to 1.5 eV": 0.39}, "shares_at_the_fermi_level_percent": {"Sr 4d": 38, "Si 3p": 35, "Ba 5d": 19, "the rest": 8}, "states_at_the_fermi_level_per_eV_per_atom_of_its_element": {"Ba 5d": 0.014, "Sr 4d": 0.014, "Si 3p": 0.025, "O 2p": 0.0}}, "structure": {"cell": {"a": 5.076, "c": 5.249}, "sites": [["Ba", "1a", 0, 0, 0], ["Sr", "2e", 0, 0.5, 0.5], ["Si", "1c", 0.5, 0.5, 0], ["O", "1b", 0, 0, 0.5]], "relaxed_in": "r²SCAN+rVV10", "starting_structure": "a calculated one from the Alexandria database"}, "ground_state": {"method": "r²SCAN+rVV10", "program": "our DFT code", "energy_above_hull_meV_per_atom": 62, "magnetic_order": "none"}, "notes_on_the_results": {"notes": ["Within 1.5 eV of the Fermi level the density of states, per eV and atom and averaged over about 0.1 eV, is highest (1.05) at −1.00 eV. It stays above half of that from −1.68 to −0.68 eV, which reaches beyond those 1.5 eV. Within 1.5 eV of the Fermi level it is lowest (0.010) at −0.05 eV.", "The remaining notes are on the crystal's structure and ground state.", "The ground state's bands, in r²SCAN+rVV10, touch or overlap only slightly, and that functional can close a real gap."]}, "run_times": {"this_property": ["Our DFT code, r²SCAN+rVV10 single point with density of states, 2 runs (5 atoms, 6×6×6 k-mesh, 13×13×13 k-mesh for the density of states): 22 to 23 s each on 4 vCPUs (AMD EPYC).", "Of these, the runs added for the analysis of the shells (methods run: r²SCAN+rVV10) used 88 vCPU-seconds.", "Of these, the runs added for the analysis of the Fermi level (methods run: r²SCAN+rVV10) used 92 vCPU-seconds.", "A calculation may also rest on runs that weren't added for it."]}}